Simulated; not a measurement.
{"formula": "La5Ge3", "space_group": "P6_3/mcm", "property": "relaxed structure and ground state", "method": {"name": "rev-vdW-DF2", "program": "VASP 6.6.1", "in_general": "The crystal is relaxed with density functional theory in VASP, a plane-wave PAW code, using rev-vdW-DF2, a nonlocal van der Waals functional, with spin. DFT starts from a learned potential's guess (PET-MAD or PET-OMat) where that lies near the starting structure, and from the starting structure too where the guess goes far. A few collinear magnetic orders are tried wherever a moment survives, and the relaxation keeps the starting symmetry unless such an order lowers it. All this is at 0 K, for perfectly ordered crystals, without zero-point energy, spin–orbit coupling or a Hubbard U. VASP gives the energies, forces and stresses, and our own optimiser moves the atoms and the cell, with the stress corrected for the finite cutoff."}, "structure": {"cell": {"a": 8.975, "c": 6.836}, "sites": [["La", "4d", "1/3", "2/3", 0], ["La", "6g", 0.2469, 0, 0.25], ["Ge", "6g", 0.6074, 0, 0.25]], "relaxed_in": "rev-vdW-DF2", "starting_structure": "a calculated one from the Materials Project", "before_relaxation": {"space_group": "P6_3/mcm", "cell": {"a": 9.016, "c": 6.963}, "sites": [["La", "4d", "1/3", "2/3", 0], ["La", "6g", 0.2494, 0, 0.25], ["Ge", "6g", 0.6082, 0, 0.25]]}}, "values": {"volume_Å3_per_atom": 29.8, "density_g_per_cm3": 6.36, "formation_energy_eV_per_atom": -0.711, "band_gap_eV": 0.0, "magnetic_order": "none"}, "notes_on_the_results": {"notes": ["Relaxed La₅Ge₃: space group P6_3/mcm, 16 atoms in the primitive cell, 29.80 Å³ per atom, 6.36 g/cm³", "Neighbours: La1 has 6 Ge at 3.25 Å and 8 La (2 at 3.42 and 6 at 3.85 Å). La2 has 5 Ge (2 at 3.08, 1 at 3.24 and 2 at 3.66 Å) and 6 La (2 at 3.84 and 4 at 3.85 Å). Ge has 9 La (7 at 3.08 to 3.25 and 2 at 3.66 Å). The shortest Ge–Ge distance is 3.92 Å.", "Formation energy: −0.711 eV per atom, from double hcp La (space group P6_3/mmc) and Ge (space group Fd-3m).", "Magnetism: no moments. No lower state came from starting with parallel or opposed spins.", "Band gap (rev-vdW-DF2): none, so it is a metal. The density of states at the Fermi level, averaged over about 0.1 eV, is 1.27 per eV per atom."]}, "run_times": {"this_calculation": ["VASP, rev-vdW-DF2 single point, 10 runs: from 2.1 min (16 atoms, 12 k-points, spin-polarised, light settings) to 16 min (32 atoms, 48 k-points, spin-polarised, light settings) on 32 vCPUs, summing to 66 min.", "The learned potential PET-OMat, finite-difference Hessian to precondition DFT's relaxation (16 atoms): 8 s on 4 vCPUs (AMD EPYC).", "VASP, rev-vdW-DF2 relaxation (16 atoms, 80 k-points, 5 steps): 13 min on 32 vCPUs (AMD EPYC).", "VASP, rev-vdW-DF2 single point with band energies (16 atoms, 150 k-points, bands at 35 k-points): 10 min on 32 vCPUs (AMD EPYC).", "Together these used 48 vCPU-hours."]}}